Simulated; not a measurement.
{"formula": "Mn2Pd6Sb", "space_group": "C2/m", "property": "orbital make-up of the electronic states", "method": {"name": "r²SCAN, with Löwdin's projections of the states", "program": "our DFT code", "known_error": "In our tests on 61 crystals, our DFT code and VASP agreed within 0.05 eV on a centre and 1 point on a share nine times in ten, but another choice of orbitals often changes a share by 10 to 60% of itself, and typically moves a centre by 0.1 eV, or by 0.3 for an early metal's d and 0.7 for a metal's p."}, "notes": ["Our DFT code projects the states on free atoms' orbitals, made orthogonal by Löwdin's method, and our own script averages over energy, so counts and shares are approximate.", "A shell's centre is the mean energy of the middle 80% of its filled states, over all its element's atoms, and its marks are the means around their 10% and 90% points. Its count includes its share of the bonds, so a formally empty shell has one too.", "Energies are from the Fermi level, and states are counted down to −12 eV, or −17 for Sb 5s and Sb 5p. A shell may have gaps between its marks, so its centre is a mean and needn't be a level. Weight in a distant band can pull a mark far out, and the centre too.", "Densities of states are of both spins, and are converged to about 5%, except beside narrow peaks and in dips. Those at the Fermi level are averaged over about 0.1 eV, so beside a steep edge they take in its tail.", "The rest of the states lies in shells that aren't named, such as most elements' outer s, or in no orbital, as between the atoms. Most metals' empty p shells aren't projected on, so their neighbours' counts and shares take in part of that weight.", "These states are calculated without spin–orbit coupling, which would split Sb 5p.", "The remaining notes are on the crystal's structure and ground state.", "r²SCAN can give a metal moments that are too large, or that the real one lacks, and can choose the wrong order."], "values": {"filled_shells": {"Mn 3d": {"electrons_per_atom": 5.4, "centre_eV": -3.26, "lower_mark_eV": -4.9, "upper_mark_eV": -1.4}, "Pd 4d": {"electrons_per_atom": 9.4, "centre_eV": -2.95, "lower_mark_eV": -4.9, "upper_mark_eV": -1.1}, "Sb 5s": {"electrons_per_atom": 1.6, "centre_eV": -10.4, "lower_mark_eV": -11.6, "upper_mark_eV": -2.8}, "Sb 5p": {"electrons_per_atom": 3.5, "centre_eV": -4.61, "lower_mark_eV": -6.6, "upper_mark_eV": -0.7}}, "states_at_the_fermi_level_per_eV_per_atom": 0.56, "mean_states_per_eV_per_atom_in_ranges_from_the_fermi_level": {"−1.5 to 0 eV": 0.94, "−0.3 to 0 eV": 0.57, "0 to 0.3 eV": 0.46, "0 to 1.5 eV": 0.39}, "shares_at_the_fermi_level_percent": {"Pd 4d": 53, "Sb 5p": 15, "Mn 3d": 9, "Sb 5s": 2, "the rest": 21}, "states_at_the_fermi_level_per_eV_per_atom_of_its_element": {"Mn 3d": 0.23, "Pd 4d": 0.44, "Sb 5s": 0.091, "Sb 5p": 0.73}}, "structure": {"cell": {"a": 8.581, "b": 4.102, "c": 8.239, "beta": 104.6}, "sites": [["Mn", "4i", 0.313, 0, 0.7541], ["Pd", "4i", 0.0081, 0, 0.3303], ["Pd", "4i", 0.3378, 0, 0.4471], ["Pd", "4i", 0.3398, 0, 0.1053], ["Sb", "2a", 0, 0, 0]], "relaxed_in": "r²SCAN", "starting_structure": "a calculated one from the Alexandria database"}, "ground_state": {"method": "r²SCAN", "program": "our DFT code", "energy_above_hull_meV_per_atom": 72, "magnetic_order": "antiferromagnetic"}, "notes_on_the_results": {"notes": ["Within 1.5 eV of the Fermi level the density of states, per eV and atom and averaged over about 0.1 eV, is highest (1.71) at −1.30 eV. Within 1.5 eV of the Fermi level it is lowest (0.35) at +1.25 eV."]}, "run_times": {"this_property": ["Our DFT code, r²SCAN single point with density of states (18 atoms, 10×10×10 k-mesh, 18×18×18 k-mesh for the density of states, spin-polarised): 9.2 min on 16 vCPUs (AMD EPYC)."]}}